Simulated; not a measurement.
{"formula": "Ac3Ta2N5S2", "space_group": "I4/mmm", "property": "band gap", "method": {"name": "HSE06, without phonons or spin–orbit coupling, but for the values that name the coupling", "program": "dft", "known_error": "In our tests on 150 semiconductors to which it gave 1 to 4 eV, HSE06 missed the measured gap by 0.3 eV on average, and was up to about 1 eV too narrow in ionic ones."}, "notes": ["The change that spin–orbit coupling makes to the gap is from HSE06 made self-consistent with it.", "Coordinates of k are in the reciprocal axes of the conventional cell."], "values": {"band_gap_eV": 1.11, "gap_type": "indirect", "valence_top_at": "zone-boundary point k = (0.5, 0.5, 0)", "conduction_bottom_at": "Γ", "least_direct_gap_eV": 1.34, "least_direct_gap_at": "Γ", "band_gap_with_spin_orbit_eV": 1.08, "least_direct_gap_with_spin_orbit_eV": 1.16}, "structure": {"cell": {"a": 4.163, "c": 23.777}, "sites": [["Ac", "2a", 0, 0, 0], ["Ac", "4e", 0, 0, 0.1662], ["Ta", "4e", 0, 0, 0.4176], ["N", "2b", 0, 0, 0.5], ["N", "8g", 0, 0.5, 0.0901], ["S", "4e", 0, 0, 0.2998]], "relaxed_in": "r²SCAN", "starting_structure": "a calculated one from the Alexandria database"}, "ground_state": {"method": "r²SCAN", "program": "dft", "energy_above_hull_meV_per_atom": 0, "band_gap_eV": 0.63, "band_gap_with_spin_orbit_eV": 0.61, "magnetic_order": "none"}, "run_times": {"this_property": ["HSE06 single point with band energies (12 atoms, 147 k-points, bands at 3 k-points): 46 s on 32 vCPUs (Intel Xeon).", "HSE06 single point with band energies (12 atoms, 25 k-points, bands at 1 k-point): 10 s on 16 vCPUs (Intel Xeon).", "HSE06 single point (12 atoms, 147 k-points): 48 s on 16 vCPUs (Intel Xeon).", "HSE06+SOC single point with band energies (12 atoms, 25 k-points, bands at 1 k-point): 5.7 min on 32 vCPUs (Intel Xeon).", "Together these used 3.7 vCPU-hours."]}}